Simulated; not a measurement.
{"formula": "Cs2KEuF6", "space_group": "P-1", "property": "effective masses", "method": {"name": "r²SCAN without spin–orbit coupling or phonons, as the bare bands' conductivity masses, averaged over each edge's carriers at 300 K", "program": "The DFT code and BoltzTraP2 26.3.1"}, "notes": ["A carrier's mass is the harmonic mean over directions.", "The distance to the next band is the least at one k-point, among the states within 0.1 eV of the edge.", "A density-of-states mass is that of one band with both spins which would hold as many carriers.", "Spin–orbit coupling on its heavy atoms can change the masses markedly.", "The moments are held in their order, which a real crystal may have lost at 300 K. Another order, even of nearly the same energy, can halve or double a heavy mass.", "Values are capped at 50 mₑ. A heavier mass is only rough, and the interpolation's noise can make it far too light.", "Coordinates of k are in the reciprocal axes of the conventional cell.", "The remaining notes are on the crystal's structure and ground state.", "r²SCAN puts Eu's filled 4f levels too high, which narrows the gap of a compound of divalent Eu or closes it, and its volume can be 5% too small. It also binds trivalent Eu too weakly, by about 0.6 eV for each Eu atom beyond its usual error, in our test against measurement.", "Beside the open 4f shell of trivalent Ce, Eu or Yb, the gap in r²SCAN usually opens at the 4f levels, and was 4 to 8 times too narrow in our tests on five oxides.", "r²SCAN can choose the wrong magnetic order, or give one to a crystal that really has none."], "caution": "Some of these results are doubtful; see the notes after them.", "structure": {"cell": {"a": 6.727, "b": 6.672, "c": 6.766, "alpha": 120.16, "beta": 119.48, "gamma": 90.26}, "sites": [["Cs", "2i", 0.2527, 0.7442, 0.4982], ["K", "1a", 0, 0, 0], ["Eu", "1e", 0.5, 0.5, 0], ["F", "2i", 0.2108, 0.2998, 0.9714], ["F", "2i", 0.2948, 0.2831, 0.5377], ["F", "2i", 0.305, 0.767, -0.0115]], "relaxed_in": "r²SCAN", "starting_structure": "a guess, made by putting other elements into another crystal's structure, and relaxing or resizing it with learned potentials"}, "values": {"electron_mass_mₑ": "over 50", "electron_masses_by_direction_mₑ": {"at 15° from [111]": "over 50", "at 13° from c": "over 50", "at 11° from [1−10]": "over 50"}, "electron_density_of_states_mass_mₑ": 20, "effective_density_of_conduction_states_at_300_K_per_cm3": 2.2e+21, "conduction_bottom_at": "zone-boundary point k = (0, 0.5, 0)", "distance_to_the_next_conduction_band_of_its_spin_eV": 4.4, "distance_to_the_conduction_bottom_of_the_other_spin_eV": 3.73, "hole_mass_mₑ": "over 50", "hole_masses_by_direction_mₑ": {"at 11° from the normal to the ab plane": "over 50", "at 8° from [110]": "over 50", "at 8° from [1−10]": "over 50"}, "hole_density_of_states_mass_mₑ": 35, "effective_density_of_valence_states_at_300_K_per_cm3": 5.1e+21, "valence_top_at": "Γ", "distance_to_the_next_valence_band_of_its_spin_eV": 0.0, "distance_to_the_valence_top_of_the_other_spin_eV": 2.01}, "ground_state": {"method": "r²SCAN", "program": "dft", "energy_above_hull_meV_per_atom": 0, "magnetic_order": "ferromagnetic", "kind_of_order_is_decided_in_this_method": false}, "notes_on_the_results": {"notes": ["Electrons, whose edge lies at the zone-boundary point k = (0, 0.5, 0): 240 mₑ at 15° from [111], 360 at 13° from c and 530 at 11° from [1−10], with a harmonic mean of 340. Their density-of-states mass, that of one band with both spins which would hold as many carriers as all their valleys do, is 20.0 mₑ. At the edge's own wavevector, the next band of its spin lies 5.92 eV higher. Among the states within 0.1 eV of the edge, that vertical distance falls to about 4.40 eV. The other spin's edge lies about 3.73 eV higher.", "Holes, whose edge lies at Γ: 290 mₑ at 11° from the normal to the ab plane, 340 at 8° from [110] and 400 at 8° from [1−10], with a harmonic mean of 340. Their density-of-states mass, that of one band with both spins which would hold as many carriers as all their valleys do, is 34.5 mₑ. Two bands of one spin meet at the edge, to within 5 meV. The other spin's edge lies about 2.01 eV lower.", "The gap of these bands, 0.98 eV, is well under HSE06's, 5.29, so their edges may be other states than the real ones, or have other shapes.", "The remaining notes are on the crystal's structure and ground state.", "Its Eu has a moment of about 6 μB, which marks it as trivalent, or nearly so. The real trivalent ion has no moment in its ground state, since its orbital moment, which is left out here, cancels its spin. r²SCAN also puts its one empty majority-spin 4f level at or just above the Fermi level, which closes any real gap or makes it far too narrow.", "The magnetic order is undecided, since the lowest states are too close to rank with confidence."], "on_the_method": {"known_error": "We have no test on magnets or on bands as narrow as its electrons' and holes', whose masses depend strongly on the functional, and whose real carriers often hop as small polarons."}}, "run_times": {"this_property": ["r²SCAN single point with band energies, 4 runs (10 atoms, 6×6×6 k-mesh, spin-polarised): from 27 s (bands at 40 k-points) to 50 s (bands at 320 k-points) on 16 vCPUs (Intel Xeon), summing to 2.7 min.", "BoltzTraP2, band interpolation and Boltzmann transport (10 atoms, 4 bands, 112 irreducible k-points): 5 s on 4 vCPUs (AMD EPYC).", "Together these used 44 vCPU-minutes."]}}